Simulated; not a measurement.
{"formula": "Tb", "space_group": "P6_3/mmc", "property": "the elastic constants, and the bulk, shear and Young's moduli", "method": {"name": "small strains, starting from the crystal as relaxed in r²SCAN+rVV10", "program": "our DFT code", "run_in": "r²SCAN+rVV10", "as_run": ["Our DFT code strained the relaxed crystal, in r²SCAN+rVV10."], "in_general": "The cell is strained slightly along each independent direction, its atoms are relaxed, and the elastic constants are read from the stresses, in the ground state's own method and magnetic order. The moduli are Hill's means for a dense polycrystal at 0 K. They say how a perfect crystal gives at first, and nothing of when it yields or breaks. Our DFT code, VASP or ABINIT gives the forces and stresses, and our own scripts fit the constants to them. Outside our DFT code they also relax the atoms, and they correct VASP's stress for its cutoff.", "caveats": ["Our PAW files hold the 4f electrons of Tb in the core, as those of a trivalent ion, so its 4f moments and levels are left out unless a method treats that shell by name."]}, "notes": ["Our DFT code strained the relaxed crystal, in r²SCAN+rVV10."], "values": {"bulk_modulus_in_GPa": 41, "shear_modulus_in_GPa": 28, "Young's_modulus_in_GPa": 69}, "structure": {"cell": {"a": 3.602, "c": 5.742}, "sites": [["Tb", "2c", "1/3", "2/3", 0.25]], "relaxed_in": "r²SCAN+rVV10", "starting_structure": "a measured one from the Crystallography Open Database"}, "notes_on_the_results": {"notes": ["Elastic constants in GPa (atoms relaxed under strains of about 2%, x along a and y in the plane of a and b): C₁₁ = 82.2, C₁₂ = 27.4, C₁₃ = 16.5, C₃₃ = 85.8, C₄₄ = 25.7.", "A polycrystal, by Hill's mean: bulk modulus 41.2 GPa, shear modulus 28.2 GPa, Young's modulus 68.9 GPa, Poisson's ratio 0.22."]}, "run_times": {"this_calculation": ["Our DFT code, r²SCAN+rVV10 relaxation in a fixed cell for the elastic constants, 5 runs (2 atoms, 7,406 k-points, spin-polarised): from 10 s (1 step) to 2.2 min (3 steps) on 16 vCPUs, summing to 4.2 min."]}}